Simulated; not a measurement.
{"material": "amorphous Hf₁O₁.₂₂N₀.₅₂ on GaN", "family": "amorphous insulators on GaN and silicon carbide", "design": {"channel": "GaN", "host": "Hf", "guest": null, "share": 0.4, "nitrogen": 0.3}, "what": "one periodic stack of amorphous Hf₁O₁.₂₂N₀.₅₂ and GaN(0001), with two interfaces", "formula": "Ga120Hf40H18N144O53", "method": "Quenched from the melt with the learned potential PET-MAD, and partly relaxed in r²SCAN with the channel's inner planes held. The barriers use this stack's line-up, HSE06 edges for the channel, and dielectric-dependent PBE0 edges for the vibrating glass. The channel is two mirrored halves, whose backs are capped with hydrogen and face each other across a gap.", "check_against_measurements": {"summary": "Barriers for holes were compared with 18 photoemission values from three groups, mostly of simple oxides on GaN. A change of insulator within one group's values was 0.63 eV off, against 1.03 eV for predicting no change, but among the metal oxides alone it was hardly better than predicting no change. Barriers for electrons failed the same check (1.6 eV off, no better than no change), and oxynitrides, the interface's own dipole and the other properties are unchecked.", "properties": {"barrier for holes": {"bar": "missed, with an error in a change of 0.63 eV, where 0.5 was allowed and predicting no change gives 1.03", "least_change_taken_as_resolved": "0.65 eV"}}, "failed": {"barrier for electrons": "an error in a change of 1.63 eV, against a bar of 0.50 and 1.60 for predicting no change"}}, "caveats": ["The hybrid's gaps of these glasses can miss those of real films by about 2 eV either way. Silica's is 9.9 eV against a measured 8.9 (Afanas'ev and Stesmans, 2000), and MgO's barriers on GaN are 2.3 eV for holes and 0.1 for electrons, against a measured 1.2 and 2.8 (Supardan and colleagues, 2019)."], "caution": "Some of these results are doubtful; see the notes after them.", "against_photoemission": "This very pair wasn't compared. In the check's HfO₂ on GaN, the barrier for holes is 0.31 eV above the median of 2 series of measurements (whose values span 1.3 eV). Nitrogen moves the valence edge, and this design may miss by another amount.", "quench_ps": 13.8, "barriers_ev": {"electrons": 0.975, "holes": 0.18}, "r2scan_gap_at_one_k_point_ev": 2.144, "largest_force_left_ev_angstrom": 0.124, "structure_from_learned_potential": {"lattice_angstrom": [[9.567, 5.524, 0.0], [-9.567, 5.524, 0.0], [0.0, 0.0, 44.36]], "sites_fractional": [["Ga", 0.9984, 0.4946, 0.6324], ["Ga", 0.1638, 0.827, 0.6323], ["Ga", 0.999, 0.9953, 0.632], ["Ga", 0.1633, 0.3292, 0.6316], ["Ga", 0.3345, 0.6622, 0.6307], ["Ga", 0.3334, 0.1652, 0.6331], ["Ga", 0.4978, 0.493, 0.6338], ["Ga", 0.6668, 0.827, 0.6299], ["Ga", 0.4956, 0.9949, 0.6312], ["Ga", 0.6622, 0.3267, 0.6346], ["Ga", 0.833, 0.6617, 0.6328], ["Ga", 0.8302, 0.1616, 0.632], ["N", 0.1643, 0.6607, 0.6178], ["N", 0.3285, 0.9962, 0.6188], ["N", 0.1669, 0.1641, 0.6178], ["N", 0.333, 0.4936, 0.6182], ["N", 0.5, 0.8293, 0.617], ["N", 0.4999, 0.3294, 0.6185], ["N", 0.6659, 0.6593, 0.6184], ["N", 0.8329, 0.996, 0.6174], ["N", 0.6634, 0.1641, 0.618], ["N", 0.8307, 0.4939, 0.6196], ["N", 0.9974, 0.8261, 0.6177], ["N", 0.9972, 0.3298, 0.6178], ["Ga", 0.166, 0.6659, 0.5738], ["Ga", 0.3325, 0.9998, 0.5741], ["Ga", 0.1671, 0.1664, 0.574], ["Ga", 0.3336, 0.4988, 0.574], ["Ga", 0.5, 0.833, 0.5733], ["Ga", 0.5003, 0.3329, 0.5744], ["Ga", 0.6666, 0.6651, 0.5739], ["Ga", 0.8337, 0.9999, 0.5736], ["Ga", 0.6665, 0.1671, 0.5741], ["Ga", 0.8328, 0.4989, 0.5745], ["Ga", 0.9995, 0.8323, 0.5739], ["Ga", 0.9997, 0.333, 0.5738], ["N", 0.0, 0.5, 0.5595], ["N", 0.1667, 0.8333, 0.5595], ["N", 0.0, 0.0, 0.5595], ["N", 0.1667, 0.3333, 0.5595], ["N", 0.3333, 0.6667, 0.5595], ["N", 0.3333, 0.1667, 0.5595], ["N", 0.5, 0.5, 0.5595], ["N", 0.6667, 0.8333, 0.5595], ["N", 0.5, 0.0, 0.5595], ["N", 0.6667, 0.3333, 0.5595], ["N", 0.8333, 0.6667, 0.5595], ["N", 0.8333, 0.1667, 0.5595], ["Ga", 0.0, 0.5, 0.5154], ["Ga", 0.1667, 0.8333, 0.5154], ["Ga", 0.0, 0.0, 0.5154], ["Ga", 0.1667, 0.3333, 0.5154], ["Ga", 0.3333, 0.6667, 0.5154], ["Ga", 0.3333, 0.1667, 0.5154], ["Ga", 0.5, 0.5, 0.5154], ["Ga", 0.6667, 0.8333, 0.5154], ["Ga", 0.5, 0.0, 0.5154], ["Ga", 0.6667, 0.3333, 0.5154], ["Ga", 0.8333, 0.6667, 0.5154], ["Ga", 0.8333, 0.1667, 0.5154], ["N", 0.1667, 0.6667, 0.501], ["N", 0.3333, 1.0, 0.501], ["N", 0.1667, 0.1667, 0.501], ["N", 0.3333, 0.5, 0.501], ["N", 0.5, 0.8333, 0.501], ["N", 0.5, 0.3333, 0.501], ["N", 0.6667, 0.6667, 0.501], ["N", 0.8333, 1.0, 0.501], ["N", 0.6667, 0.1667, 0.501], ["N", 0.8333, 0.5, 0.501], ["N", 0.0, 0.8333, 0.501], ["N", 1.0, 0.3333, 0.501], ["Ga", 0.1667, 0.6667, 0.4569], ["Ga", 0.3333, 1.0, 0.4569], ["Ga", 0.1667, 0.1667, 0.4569], ["Ga", 0.3333, 0.5, 0.4569], ["Ga", 0.5, 0.8333, 0.4569], ["Ga", 0.5, 0.3333, 0.4569], ["Ga", 0.6667, 0.6667, 0.4569], ["Ga", 0.8333, 1.0, 0.4569], ["Ga", 0.6667, 0.1667, 0.4569], ["Ga", 0.8333, 0.5, 0.4569], ["Ga", 0.0, 0.8333, 0.4569], ["Ga", 1.0, 0.3333, 0.4569], ["N", 0.0, 0.5, 0.4424], ["N", 0.1667, 0.8333, 0.4424], ["N", 0.0, 0.0, 0.4424], ["N", 0.1667, 0.3333, 0.4424], ["N", 0.3333, 0.6667, 0.4424], ["N", 0.3333, 0.1667, 0.4424], ["N", 0.5, 0.5, 0.4424], ["N", 0.6667, 0.8333, 0.4424], ["N", 0.5, 0.0, 0.4424], ["N", 0.6667, 0.3333, 0.4424], ["N", 0.8333, 0.6667, 0.4424], ["N", 0.8333, 0.1667, 0.4424], ["Ga", 0.0, 0.5, 0.3983], ["Ga", 0.1667, 0.8333, 0.3983], ["Ga", 0.0, 0.0, 0.3983], ["Ga", 0.1667, 0.3333, 0.3983], ["Ga", 0.3333, 0.6667, 0.3983], ["Ga", 0.3333, 0.1667, 0.3983], ["Ga", 0.5, 0.5, 0.3983], ["Ga", 0.6667, 0.8333, 0.3983], ["Ga", 0.5, 0.0, 0.3983], ["Ga", 0.6667, 0.3333, 0.3983], ["Ga", 0.8333, 0.6667, 0.3983], ["Ga", 0.8333, 0.1667, 0.3983], ["N", 0.1667, 0.6667, 0.3839], ["N", 0.3333, 1.0, 0.3839], ["N", 0.1667, 0.1667, 0.3839], ["N", 0.3333, 0.5, 0.3839], ["N", 0.5, 0.8333, 0.3839], ["N", 0.5, 0.3333, 0.3839], ["N", 0.6667, 0.6667, 0.3839], ["N", 0.8333, 1.0, 0.3839], ["N", 0.6667, 0.1667, 0.3839], ["N", 0.8333, 0.5, 0.3839], ["N", 0.0, 0.8333, 0.3839], ["N", 1.0, 0.3333, 0.3839], ["H", 0.3333, 1.0, 0.3609], ["H", 0.1667, 0.1667, 0.3609], ["H", 0.3333, 0.5, 0.3609], ["H", 0.5, 0.8333, 0.3609], ["H", 0.6667, 0.6667, 0.3609], ["H", 0.6667, 0.1667, 0.3609], ["H", 0.8333, 0.5, 0.3609], ["H", 0.0, 0.8333, 0.3609], ["H", 1.0, 0.3333, 0.3609], ["Ga", 0.9958, 0.4934, 0.998], ["Ga", 0.1669, 0.83, 0.9992], ["Ga", 0.9962, 0.9956, 1.0], ["Ga", 0.1643, 0.3309, 0.0001], ["Ga", 0.33, 0.6644, 0.0001], ["Ga", 0.3289, 0.1617, 0.9988], ["Ga", 0.4973, 0.4997, 0.9989], ["Ga", 0.6642, 0.8267, 0.0038], ["Ga", 0.4994, 0.9947, 0.0002], ["Ga", 0.6654, 0.333, 0.9992], ["Ga", 0.8364, 0.663, 0.9987], ["Ga", 0.8298, 0.1626, 0.0038], ["N", 0.1619, 0.662, 0.0135], ["N", 0.3335, 0.998, 0.0135], ["N", 0.1647, 0.1642, 0.0136], ["N", 0.3305, 0.498, 0.0141], ["N", 0.4964, 0.8286, 0.0154], ["N", 0.4953, 0.3301, 0.013], ["N", 0.6669, 0.6603, 0.0148], ["N", 0.8321, 0.9956, 0.0157], ["N", 0.6618, 0.1646, 0.0143], ["N", 0.8319, 0.4956, 0.0145], ["N", 0.0013, 0.831, 0.014], ["N", 0.9989, 0.3297, 0.0151], ["Ga", 0.1656, 0.6659, 0.058], ["Ga", 0.3332, 1.0, 0.0581], ["Ga", 0.1667, 0.1666, 0.0582], ["Ga", 0.3333, 0.4999, 0.0583], ["Ga", 0.499, 0.8326, 0.0592], ["Ga", 0.4994, 0.333, 0.0578], ["Ga", 0.6669, 0.6647, 0.0586], ["Ga", 0.834, 0.9994, 0.0595], ["Ga", 0.6654, 0.1669, 0.0587], ["Ga", 0.8334, 0.4996, 0.0581], ["Ga", 0.0001, 0.8325, 0.0581], ["Ga", 0.0008, 0.3341, 0.0588], ["N", 0.0, 0.5, 0.073], ["N", 0.1667, 0.8333, 0.073], ["N", 0.0, 0.0, 0.073], ["N", 0.1667, 0.3333, 0.073], ["N", 0.3333, 0.6667, 0.073], ["N", 0.3333, 0.1667, 0.073], ["N", 0.5, 0.5, 0.073], ["N", 0.6667, 0.8333, 0.073], ["N", 0.5, 0.0, 0.073], ["N", 0.6667, 0.3333, 0.073], ["N", 0.8333, 0.6667, 0.073], ["N", 0.8333, 0.1667, 0.073], ["Ga", 0.0, 0.5, 0.1171], ["Ga", 0.1667, 0.8333, 0.1171], ["Ga", 0.0, 0.0, 0.1171], ["Ga", 0.1667, 0.3333, 0.1171], ["Ga", 0.3333, 0.6667, 0.1171], ["Ga", 0.3333, 0.1667, 0.1171], ["Ga", 0.5, 0.5, 0.1171], ["Ga", 0.6667, 0.8333, 0.1171], ["Ga", 0.5, 0.0, 0.1171], ["Ga", 0.6667, 0.3333, 0.1171], ["Ga", 0.8333, 0.6667, 0.1171], ["Ga", 0.8333, 0.1667, 0.1171], ["N", 0.1667, 0.6667, 0.1315], ["N", 0.3333, 1.0, 0.1315], ["N", 0.1667, 0.1667, 0.1315], ["N", 0.3333, 0.5, 0.1315], ["N", 0.5, 0.8333, 0.1315], ["N", 0.5, 0.3333, 0.1315], ["N", 0.6667, 0.6667, 0.1315], ["N", 0.8333, 1.0, 0.1315], ["N", 0.6667, 0.1667, 0.1315], ["N", 0.8333, 0.5, 0.1315], ["N", 0.0, 0.8333, 0.1315], ["N", 1.0, 0.3333, 0.1315], ["Ga", 0.1667, 0.6667, 0.1756], ["Ga", 0.3333, 1.0, 0.1756], ["Ga", 0.1667, 0.1667, 0.1756], ["Ga", 0.3333, 0.5, 0.1756], ["Ga", 0.5, 0.8333, 0.1756], ["Ga", 0.5, 0.3333, 0.1756], ["Ga", 0.6667, 0.6667, 0.1756], ["Ga", 0.8333, 1.0, 0.1756], ["Ga", 0.6667, 0.1667, 0.1756], ["Ga", 0.8333, 0.5, 0.1756], ["Ga", 0.0, 0.8333, 0.1756], ["Ga", 1.0, 0.3333, 0.1756], ["N", 0.0, 0.5, 0.1901], ["N", 0.1667, 0.8333, 0.1901], ["N", 0.0, 0.0, 0.1901], ["N", 0.1667, 0.3333, 0.1901], ["N", 0.3333, 0.6667, 0.1901], ["N", 0.3333, 0.1667, 0.1901], ["N", 0.5, 0.5, 0.1901], ["N", 0.6667, 0.8333, 0.1901], ["N", 0.5, 0.0, 0.1901], ["N", 0.6667, 0.3333, 0.1901], ["N", 0.8333, 0.6667, 0.1901], ["N", 0.8333, 0.1667, 0.1901], ["Ga", 0.0, 0.5, 0.2342], ["Ga", 0.1667, 0.8333, 0.2342], ["Ga", 0.0, 0.0, 0.2342], ["Ga", 0.1667, 0.3333, 0.2342], ["Ga", 0.3333, 0.6667, 0.2342], ["Ga", 0.3333, 0.1667, 0.2342], ["Ga", 0.5, 0.5, 0.2342], ["Ga", 0.6667, 0.8333, 0.2342], ["Ga", 0.5, 0.0, 0.2342], ["Ga", 0.6667, 0.3333, 0.2342], ["Ga", 0.8333, 0.6667, 0.2342], ["Ga", 0.8333, 0.1667, 0.2342], ["N", 0.1667, 0.6667, 0.2486], ["N", 0.3333, 1.0, 0.2486], ["N", 0.1667, 0.1667, 0.2486], ["N", 0.3333, 0.5, 0.2486], ["N", 0.5, 0.8333, 0.2486], ["N", 0.5, 0.3333, 0.2486], ["N", 0.6667, 0.6667, 0.2486], ["N", 0.8333, 1.0, 0.2486], ["N", 0.6667, 0.1667, 0.2486], ["N", 0.8333, 0.5, 0.2486], ["N", 0.0, 0.8333, 0.2486], ["N", 1.0, 0.3333, 0.2486], ["H", 0.3333, 1.0, 0.2716], ["H", 0.1667, 0.1667, 0.2716], ["H", 0.3333, 0.5, 0.2716], ["H", 0.5, 0.8333, 0.2716], ["H", 0.6667, 0.6667, 0.2716], ["H", 0.6667, 0.1667, 0.2716], ["H", 0.8333, 0.5, 0.2716], ["H", 0.0, 0.8333, 0.2716], ["H", 1.0, 0.3333, 0.2716], ["O", 0.131, 0.3034, 0.6735], ["N", 0.5804, 0.7382, 0.7937], ["N", 0.6694, 0.5104, 0.9066], ["Hf", 0.79, 0.4659, 0.8179], ["N", 0.495, 0.2146, 0.8956], ["Hf", 0.0814, 0.5012, 0.8672], ["O", 0.5393, 0.6104, 0.8525], ["N", 0.5529, 0.9621, 0.9002], ["Hf", 0.3521, 0.8339, 0.9302], ["O", 0.1546, 0.8076, 0.7764], ["O", 0.3185, 0.1533, 0.9551], ["O", 0.5831, 0.4464, 0.8193], ["Hf", 0.6813, 0.6615, 0.9365], ["O", 0.6999, 0.8182, 0.9066], ["Hf", 0.161, 0.1586, 0.6966], ["O", 0.4989, 0.1355, 0.7301], ["Hf", 0.7258, 0.7303, 0.8221], ["O", 0.1866, 0.1146, 0.8968], ["Hf", 0.6573, 0.1806, 0.8802], ["O", 0.813, 0.3048, 0.9074], ["Hf", 0.0062, 0.8352, 0.6993], ["N", 0.9294, 0.8874, 0.7971], ["O", 0.8686, 0.096, 0.9089], ["O", 0.8356, 0.6564, 0.6771], ["O", 0.3216, 0.6498, 0.6716], ["N", 0.8394, 0.6545, 0.9562], ["O", 0.1547, 0.6817, 0.8457], ["Hf", 0.3179, 0.9736, 0.7502], ["O", 0.1808, 0.9916, 0.7233], ["O", 0.5086, 0.9664, 0.9581], ["N", 0.0233, 0.1326, 0.8472], ["O", 0.7484, 0.6113, 0.7853], ["O", 0.0016, 0.6466, 0.7277], ["Hf", 0.5352, 0.7841, 0.8771], ["Hf", 0.4776, 0.7822, 0.7581], ["Hf", 0.3251, 0.0702, 0.871], ["N", 0.7311, 0.8871, 0.8476], ["O", 0.3126, 0.7924, 0.7311], ["O", 0.9432, 0.5631, 0.7869], ["Hf", 0.8904, 0.9797, 0.8786], ["O", 0.1411, 0.4868, 0.7285], ["Hf", 0.6443, 0.6536, 0.7011], ["O", 0.994, 0.5873, 0.895], ["N", 0.3822, 0.4027, 0.8996], ["N", 0.794, 0.0912, 0.7857], ["Hf", 0.9508, 0.2326, 0.8151], ["Hf", 0.9685, 0.2947, 0.7003], ["N", 0.3362, 0.2366, 0.8429], ["Hf", 0.2147, 0.2865, 0.8709], ["Hf", 0.9664, 0.2961, 0.9355], ["Hf", 0.1128, 0.5894, 0.766], ["O", 0.6635, 0.8196, 0.962], ["N", 0.4417, 0.8057, 0.8391], ["Hf", 0.6656, 0.148, 0.7591], ["Hf", 0.5527, 0.5253, 0.766], ["N", 0.0173, 0.1743, 0.7278], ["N", 0.0785, 0.1703, 0.7856], ["Hf", 0.5459, 0.4234, 0.8688], ["Hf", 0.4853, 0.3234, 0.9329], ["O", 0.2908, 0.0707, 0.7883], ["Hf", 0.9065, 0.0152, 0.7607], ["Hf", 0.1898, 0.6569, 0.6971], ["O", 0.0071, 0.994, 0.9584], ["Hf", 0.0356, 0.7597, 0.8689], ["Hf", 0.9379, 0.7446, 0.7681], ["Hf", 0.6517, 0.9797, 0.69], ["N", 0.874, 0.8299, 0.734], ["O", 0.6792, 0.3457, 0.8543], ["O", 0.2201, 0.4521, 0.8449], ["O", 0.0614, 0.3967, 0.7836], ["O", 0.6533, 0.3425, 0.9567], ["O", 0.3543, 0.4572, 0.7846], ["N", 0.6618, 0.4956, 0.726], ["O", 0.1438, 0.7885, 0.6742], ["O", 0.8543, 0.6539, 0.8434], ["Hf", 0.6285, 0.9693, 0.8192], ["O", 0.9369, 0.3999, 0.8366], ["O", 0.3242, 0.6676, 0.9576], ["O", 0.4941, 0.9783, 0.6722], ["O", 0.1584, 0.3422, 0.9569], ["O", 0.6501, 0.9691, 0.7348], ["O", 0.4581, 0.0621, 0.8374], ["O", 0.1167, 0.3848, 0.9002], ["O", 0.6787, 0.2805, 0.7931], ["O", 0.3457, 0.1944, 0.6754], ["O", 0.2001, 0.8541, 0.9566], ["O", 0.7492, 0.1387, 0.844], ["Hf", 0.1805, 0.3348, 0.7574], ["O", 0.3125, 0.3085, 0.7259], ["Hf", 0.2998, 0.8539, 0.8171], ["Hf", 0.4883, 0.304, 0.7105], ["N", 0.8176, 0.151, 0.6743], ["O", 0.484, 0.3183, 0.7655], ["O", 0.8179, 0.1423, 0.962], ["O", 0.3541, 0.67, 0.9022], ["N", 0.5177, 0.6478, 0.7339], ["Hf", 0.1155, 0.0495, 0.8154], ["Hf", 0.4719, 0.2331, 0.8067], ["Hf", 0.8359, 0.4946, 0.9309], ["O", 0.2386, 0.8926, 0.9002], ["O", 0.5149, 0.4946, 0.6755], ["O", 0.6586, 0.3398, 0.6774], ["N", 0.021, 0.9856, 0.6733], ["N", 0.2989, 0.6802, 0.788], ["N", 0.167, 0.921, 0.841], ["Hf", 0.6891, 0.9765, 0.9356], ["O", 0.664, 0.8172, 0.6729], ["N", 0.9689, 0.4562, 0.9565], ["Hf", 0.8147, 0.4779, 0.7048], ["O", 0.9938, 0.4844, 0.6771], ["Hf", 0.3829, 0.6024, 0.8181], ["Hf", 0.3156, 0.498, 0.9315], ["Hf", 0.1411, 0.9818, 0.9334], ["N", 0.4865, 0.5059, 0.9553], ["N", 0.4873, 0.9734, 0.7812], ["O", 0.9719, 0.8642, 0.8964], ["O", 0.8168, 0.3134, 0.728]]}, "structure_after_r2scan": {"lattice_angstrom": [[9.567, 5.524, 0.0], [-9.567, 5.524, 0.0], [0.0, 0.0, 44.36]], "sites_fractional": [["Ga", 0.0014, 0.4989, 0.6327], ["Ga", 0.1662, 0.8303, 0.6322], ["Ga", 0.0016, 0.9996, 0.6323], ["Ga", 0.1655, 0.3324, 0.6316], ["Ga", 0.3372, 0.6656, 0.6311], ["Ga", 0.3352, 0.1691, 0.6328], ["Ga", 0.5012, 0.497, 0.6347], ["Ga", 0.6691, 0.8307, 0.6301], ["Ga", 0.4983, 0.9986, 0.6316], ["Ga", 0.6656, 0.3313, 0.6345], ["Ga", 0.8355, 0.6654, 0.633], ["Ga", 0.8326, 0.1656, 0.6322], ["N", 0.1673, 0.6642, 0.6178], ["N", 0.3312, 0.9997, 0.6188], ["N", 0.169, 0.1678, 0.6175], ["N", 0.3361, 0.497, 0.6186], ["N", 0.5023, 0.8326, 0.6171], ["N", 0.5027, 0.3336, 0.6185], ["N", 0.6679, 0.6627, 0.6186], ["N", 0.8349, 0.9994, 0.6174], ["N", 0.6654, 0.1677, 0.618], ["N", 0.8338, 0.4979, 0.6194], ["N", 0.9997, 0.8298, 0.6178], ["N", 0.9995, 0.3335, 0.6178], ["Ga", 0.1663, 0.6661, 0.5739], ["Ga", 0.3328, 0.0002, 0.5743], ["Ga", 0.1672, 0.1668, 0.574], ["Ga", 0.3341, 0.4991, 0.5743], ["Ga", 0.5003, 0.8334, 0.5735], ["Ga", 0.5007, 0.3336, 0.5746], ["Ga", 0.6667, 0.6654, 0.5742], ["Ga", 0.834, 0.0004, 0.5737], ["Ga", 0.6666, 0.1675, 0.5742], ["Ga", 0.8331, 0.4994, 0.5747], ["Ga", 0.9997, 0.8327, 0.574], ["Ga", 0.9999, 0.3334, 0.5739], ["N", 0.0, 0.5, 0.5595], ["N", 0.1667, 0.8333, 0.5595], ["N", 0.0, 0.0, 0.5595], ["N", 0.1667, 0.3333, 0.5595], ["N", 0.3333, 0.6667, 0.5595], ["N", 0.3333, 0.1667, 0.5595], ["N", 0.5, 0.5, 0.5595], ["N", 0.6667, 0.8333, 0.5595], ["N", 0.5, 0.0, 0.5595], ["N", 0.6667, 0.3333, 0.5595], ["N", 0.8333, 0.6667, 0.5595], ["N", 0.8333, 0.1667, 0.5595], ["Ga", 0.0, 0.5, 0.5154], ["Ga", 0.1667, 0.8333, 0.5154], ["Ga", 0.0, 0.0, 0.5154], ["Ga", 0.1667, 0.3333, 0.5154], ["Ga", 0.3333, 0.6667, 0.5154], ["Ga", 0.3333, 0.1667, 0.5154], ["Ga", 0.5, 0.5, 0.5154], ["Ga", 0.6667, 0.8333, 0.5154], ["Ga", 0.5, 0.0, 0.5154], ["Ga", 0.6667, 0.3333, 0.5154], ["Ga", 0.8333, 0.6667, 0.5154], ["Ga", 0.8333, 0.1667, 0.5154], ["N", 0.1667, 0.6667, 0.501], ["N", 0.3333, 1.0, 0.501], ["N", 0.1667, 0.1667, 0.501], ["N", 0.3333, 0.5, 0.501], ["N", 0.5, 0.8333, 0.501], ["N", 0.5, 0.3333, 0.501], ["N", 0.6667, 0.6667, 0.501], ["N", 0.8333, 1.0, 0.501], ["N", 0.6667, 0.1667, 0.501], ["N", 0.8333, 0.5, 0.501], ["N", 0.0, 0.8333, 0.501], ["N", 1.0, 0.3333, 0.501], ["Ga", 0.1667, 0.6667, 0.4569], ["Ga", 0.3333, 1.0, 0.4569], ["Ga", 0.1667, 0.1667, 0.4569], ["Ga", 0.3333, 0.5, 0.4569], ["Ga", 0.5, 0.8333, 0.4569], ["Ga", 0.5, 0.3333, 0.4569], ["Ga", 0.6667, 0.6667, 0.4569], ["Ga", 0.8333, 1.0, 0.4569], ["Ga", 0.6667, 0.1667, 0.4569], ["Ga", 0.8333, 0.5, 0.4569], ["Ga", 0.0, 0.8333, 0.4569], ["Ga", 1.0, 0.3333, 0.4569], ["N", 0.0, 0.5, 0.4424], ["N", 0.1667, 0.8333, 0.4424], ["N", 0.0, 0.0, 0.4424], ["N", 0.1667, 0.3333, 0.4424], ["N", 0.3333, 0.6667, 0.4424], ["N", 0.3333, 0.1667, 0.4424], ["N", 0.5, 0.5, 0.4424], ["N", 0.6667, 0.8333, 0.4424], ["N", 0.5, 0.0, 0.4424], ["N", 0.6667, 0.3333, 0.4424], ["N", 0.8333, 0.6667, 0.4424], ["N", 0.8333, 0.1667, 0.4424], ["Ga", 0.0, 0.5, 0.3983], ["Ga", 0.1667, 0.8333, 0.3983], ["Ga", 0.0, 0.0, 0.3983], ["Ga", 0.1667, 0.3333, 0.3983], ["Ga", 0.3333, 0.6667, 0.3983], ["Ga", 0.3333, 0.1667, 0.3983], ["Ga", 0.5, 0.5, 0.3983], ["Ga", 0.6667, 0.8333, 0.3983], ["Ga", 0.5, 0.0, 0.3983], ["Ga", 0.6667, 0.3333, 0.3983], ["Ga", 0.8333, 0.6667, 0.3983], ["Ga", 0.8333, 0.1667, 0.3983], ["N", 0.1667, 0.6667, 0.3839], ["N", 0.3333, 1.0, 0.3839], ["N", 0.1667, 0.1667, 0.3839], ["N", 0.3333, 0.5, 0.3839], ["N", 0.5, 0.8333, 0.3839], ["N", 0.5, 0.3333, 0.3839], ["N", 0.6667, 0.6667, 0.3839], ["N", 0.8333, 1.0, 0.3839], ["N", 0.6667, 0.1667, 0.3839], ["N", 0.8333, 0.5, 0.3839], ["N", 0.0, 0.8333, 0.3839], ["N", 1.0, 0.3333, 0.3839], ["H", 0.3333, 1.0, 0.3609], ["H", 0.1667, 0.1667, 0.3609], ["H", 0.3333, 0.5, 0.3609], ["H", 0.5, 0.8333, 0.3609], ["H", 0.6667, 0.6667, 0.3609], ["H", 0.6667, 0.1667, 0.3609], ["H", 0.8333, 0.5, 0.3609], ["H", 0.0, 0.8333, 0.3609], ["H", 1.0, 0.3333, 0.3609], ["Ga", 0.9963, 0.4979, 0.9979], ["Ga", 0.1684, 0.8353, 0.9991], ["Ga", 0.998, 0.0001, 0.0002], ["Ga", 0.1656, 0.3357, 0.9999], ["Ga", 0.3312, 0.6696, 0.0002], ["Ga", 0.3309, 0.167, 0.9991], ["Ga", 0.4989, 0.5057, 0.9986], ["Ga", 0.6657, 0.8323, 0.0036], ["Ga", 0.5012, 0.9996, 0.0003], ["Ga", 0.6669, 0.3382, 0.9989], ["Ga", 0.8373, 0.6681, 0.9986], ["Ga", 0.832, 0.1672, 0.0037], ["N", 0.1631, 0.6669, 0.0135], ["N", 0.3354, 0.0028, 0.0137], ["N", 0.1665, 0.1692, 0.0138], ["N", 0.3315, 0.5027, 0.0141], ["N", 0.4979, 0.8332, 0.0155], ["N", 0.4971, 0.3353, 0.0131], ["N", 0.6682, 0.6657, 0.0149], ["N", 0.8337, 0.0003, 0.0158], ["N", 0.664, 0.1696, 0.0142], ["N", 0.8326, 0.5001, 0.0145], ["N", 0.003, 0.8355, 0.0141], ["N", 0.0005, 0.3342, 0.0151], ["Ga", 0.1655, 0.6664, 0.0578], ["Ga", 0.3334, 0.0004, 0.0581], ["Ga", 0.1668, 0.1673, 0.0581], ["Ga", 0.3334, 0.5004, 0.0582], ["Ga", 0.4991, 0.833, 0.0591], ["Ga", 0.4997, 0.3337, 0.0576], ["Ga", 0.6672, 0.6654, 0.0585], ["Ga", 0.8341, 0.9999, 0.0594], ["Ga", 0.6655, 0.1675, 0.0585], ["Ga", 0.8335, 0.5001, 0.058], ["Ga", 0.0002, 0.833, 0.0581], ["Ga", 0.001, 0.3346, 0.0587], ["N", 0.0, 0.5, 0.073], ["N", 0.1667, 0.8333, 0.073], ["N", 0.0, 0.0, 0.073], ["N", 0.1667, 0.3333, 0.073], ["N", 0.3333, 0.6667, 0.073], ["N", 0.3333, 0.1667, 0.073], ["N", 0.5, 0.5, 0.073], ["N", 0.6667, 0.8333, 0.073], ["N", 0.5, 0.0, 0.073], ["N", 0.6667, 0.3333, 0.073], ["N", 0.8333, 0.6667, 0.073], ["N", 0.8333, 0.1667, 0.073], ["Ga", 0.0, 0.5, 0.1171], ["Ga", 0.1667, 0.8333, 0.1171], ["Ga", 0.0, 0.0, 0.1171], ["Ga", 0.1667, 0.3333, 0.1171], ["Ga", 0.3333, 0.6667, 0.1171], ["Ga", 0.3333, 0.1667, 0.1171], ["Ga", 0.5, 0.5, 0.1171], ["Ga", 0.6667, 0.8333, 0.1171], ["Ga", 0.5, 0.0, 0.1171], ["Ga", 0.6667, 0.3333, 0.1171], ["Ga", 0.8333, 0.6667, 0.1171], ["Ga", 0.8333, 0.1667, 0.1171], ["N", 0.1667, 0.6667, 0.1315], ["N", 0.3333, 1.0, 0.1315], ["N", 0.1667, 0.1667, 0.1315], ["N", 0.3333, 0.5, 0.1315], ["N", 0.5, 0.8333, 0.1315], ["N", 0.5, 0.3333, 0.1315], ["N", 0.6667, 0.6667, 0.1315], ["N", 0.8333, 1.0, 0.1315], ["N", 0.6667, 0.1667, 0.1315], ["N", 0.8333, 0.5, 0.1315], ["N", 0.0, 0.8333, 0.1315], ["N", 1.0, 0.3333, 0.1315], ["Ga", 0.1667, 0.6667, 0.1756], ["Ga", 0.3333, 1.0, 0.1756], ["Ga", 0.1667, 0.1667, 0.1756], ["Ga", 0.3333, 0.5, 0.1756], ["Ga", 0.5, 0.8333, 0.1756], ["Ga", 0.5, 0.3333, 0.1756], ["Ga", 0.6667, 0.6667, 0.1756], ["Ga", 0.8333, 1.0, 0.1756], ["Ga", 0.6667, 0.1667, 0.1756], ["Ga", 0.8333, 0.5, 0.1756], ["Ga", 0.0, 0.8333, 0.1756], ["Ga", 1.0, 0.3333, 0.1756], ["N", 0.0, 0.5, 0.1901], ["N", 0.1667, 0.8333, 0.1901], ["N", 0.0, 0.0, 0.1901], ["N", 0.1667, 0.3333, 0.1901], ["N", 0.3333, 0.6667, 0.1901], ["N", 0.3333, 0.1667, 0.1901], ["N", 0.5, 0.5, 0.1901], ["N", 0.6667, 0.8333, 0.1901], ["N", 0.5, 0.0, 0.1901], ["N", 0.6667, 0.3333, 0.1901], ["N", 0.8333, 0.6667, 0.1901], ["N", 0.8333, 0.1667, 0.1901], ["Ga", 0.0, 0.5, 0.2342], ["Ga", 0.1667, 0.8333, 0.2342], ["Ga", 0.0, 0.0, 0.2342], ["Ga", 0.1667, 0.3333, 0.2342], ["Ga", 0.3333, 0.6667, 0.2342], ["Ga", 0.3333, 0.1667, 0.2342], ["Ga", 0.5, 0.5, 0.2342], ["Ga", 0.6667, 0.8333, 0.2342], ["Ga", 0.5, 0.0, 0.2342], ["Ga", 0.6667, 0.3333, 0.2342], ["Ga", 0.8333, 0.6667, 0.2342], ["Ga", 0.8333, 0.1667, 0.2342], ["N", 0.1667, 0.6667, 0.2486], ["N", 0.3333, 1.0, 0.2486], ["N", 0.1667, 0.1667, 0.2486], ["N", 0.3333, 0.5, 0.2486], ["N", 0.5, 0.8333, 0.2486], ["N", 0.5, 0.3333, 0.2486], ["N", 0.6667, 0.6667, 0.2486], ["N", 0.8333, 1.0, 0.2486], ["N", 0.6667, 0.1667, 0.2486], ["N", 0.8333, 0.5, 0.2486], ["N", 0.0, 0.8333, 0.2486], ["N", 1.0, 0.3333, 0.2486], ["H", 0.3333, 1.0, 0.2716], ["H", 0.1667, 0.1667, 0.2716], ["H", 0.3333, 0.5, 0.2716], ["H", 0.5, 0.8333, 0.2716], ["H", 0.6667, 0.6667, 0.2716], ["H", 0.6667, 0.1667, 0.2716], ["H", 0.8333, 0.5, 0.2716], ["H", 0.0, 0.8333, 0.2716], ["H", 1.0, 0.3333, 0.2716], ["O", 0.136, 0.3126, 0.6732], ["N", 0.5863, 0.7533, 0.7937], ["N", 0.6745, 0.5236, 0.9065], ["Hf", 0.7988, 0.4833, 0.8174], ["N", 0.4999, 0.2265, 0.8963], ["Hf", 0.0871, 0.5183, 0.867], ["O", 0.5404, 0.6257, 0.8532], ["N", 0.5581, 0.9774, 0.9003], ["Hf", 0.356, 0.8466, 0.9303], ["O", 0.1625, 0.8247, 0.7759], ["O", 0.322, 0.1649, 0.9557], ["O", 0.595, 0.4785, 0.8195], ["Hf", 0.6839, 0.6736, 0.9361], ["O", 0.7049, 0.8338, 0.9065], ["Hf", 0.1647, 0.1686, 0.6971], ["O", 0.5052, 0.1558, 0.7302], ["Hf", 0.7232, 0.7337, 0.8226], ["O", 0.1913, 0.1312, 0.8972], ["Hf", 0.6592, 0.1928, 0.8791], ["O", 0.816, 0.3182, 0.9064], ["Hf", 0.0133, 0.8457, 0.6991], ["N", 0.9383, 0.9048, 0.7957], ["O", 0.874, 0.1103, 0.9083], ["O", 0.8441, 0.6658, 0.6766], ["O", 0.3283, 0.6592, 0.6719], ["N", 0.8391, 0.6636, 0.9563], ["O", 0.1629, 0.6989, 0.846], ["Hf", 0.327, 0.9926, 0.7505], ["O", 0.1827, 0.0031, 0.7236], ["O", 0.5131, 0.9757, 0.9585], ["N", 0.0298, 0.1479, 0.8468], ["O", 0.7585, 0.6269, 0.7848], ["O", 0.0087, 0.6588, 0.7269], ["Hf", 0.5382, 0.8004, 0.8769], ["Hf", 0.4841, 0.7981, 0.7577], ["Hf", 0.3296, 0.0864, 0.8715], ["N", 0.7378, 0.8978, 0.8472], ["O", 0.3187, 0.8074, 0.7309], ["O", 0.9543, 0.5821, 0.7873], ["Hf", 0.8966, 0.9943, 0.878], ["O", 0.1485, 0.5003, 0.7284], ["Hf", 0.6584, 0.6702, 0.7026], ["O", 0.9996, 0.6022, 0.8953], ["N", 0.386, 0.4169, 0.9001], ["N", 0.8014, 0.1083, 0.7851], ["Hf", 0.9562, 0.2489, 0.8149], ["Hf", 0.9737, 0.3054, 0.7], ["N", 0.345, 0.257, 0.8435], ["Hf", 0.219, 0.3025, 0.8708], ["Hf", 0.9701, 0.3071, 0.9348], ["Hf", 0.1208, 0.6054, 0.7659], ["O", 0.669, 0.8321, 0.9621], ["N", 0.4486, 0.824, 0.8389], ["Hf", 0.6724, 0.1657, 0.7588], ["Hf", 0.5593, 0.5385, 0.7668], ["N", 0.0252, 0.1889, 0.7275], ["N", 0.0835, 0.1865, 0.7852], ["Hf", 0.5495, 0.4425, 0.869], ["Hf", 0.4873, 0.3329, 0.9329], ["O", 0.3033, 0.0838, 0.7897], ["Hf", 0.9105, 0.0298, 0.7604], ["Hf", 0.1979, 0.669, 0.6974], ["O", 0.0118, 0.0024, 0.9589], ["Hf", 0.0414, 0.7748, 0.8688], ["Hf", 0.9456, 0.7606, 0.7678], ["Hf", 0.6583, 0.987, 0.6902], ["N", 0.8732, 0.8356, 0.7327], ["O", 0.6654, 0.3491, 0.851], ["O", 0.2234, 0.4669, 0.8447], ["O", 0.0699, 0.4139, 0.7838], ["O", 0.6549, 0.3526, 0.9568], ["O", 0.3598, 0.4765, 0.7843], ["N", 0.6677, 0.5049, 0.7265], ["O", 0.1504, 0.798, 0.6739], ["O", 0.8616, 0.6686, 0.8434], ["Hf", 0.6382, 0.9787, 0.8183], ["O", 0.9392, 0.4164, 0.8371], ["O", 0.3265, 0.6792, 0.958], ["O", 0.5009, 0.9854, 0.6724], ["O", 0.1603, 0.3534, 0.9572], ["O", 0.6597, 0.9854, 0.7348], ["O", 0.4618, 0.0768, 0.8387], ["O", 0.1223, 0.4015, 0.9003], ["O", 0.69, 0.3011, 0.792], ["O", 0.3484, 0.2045, 0.6745], ["O", 0.2041, 0.8658, 0.957], ["O", 0.7553, 0.1501, 0.8434], ["Hf", 0.1885, 0.351, 0.7574], ["O", 0.3205, 0.3208, 0.7257], ["Hf", 0.3072, 0.8752, 0.8169], ["Hf", 0.4941, 0.3221, 0.7079], ["N", 0.8218, 0.1588, 0.6744], ["O", 0.4853, 0.334, 0.7689], ["O", 0.8252, 0.1528, 0.9621], ["O", 0.3597, 0.6858, 0.9025], ["N", 0.5274, 0.6639, 0.734], ["Hf", 0.1221, 0.0653, 0.8147], ["Hf", 0.4842, 0.2541, 0.809], ["Hf", 0.8404, 0.507, 0.9303], ["O", 0.2433, 0.9078, 0.9007], ["O", 0.5252, 0.5038, 0.6764], ["O", 0.6671, 0.3518, 0.6769], ["N", 0.0261, 0.9958, 0.6733], ["N", 0.3063, 0.6992, 0.7879], ["N", 0.1712, 0.9371, 0.8414], ["Hf", 0.6952, 0.9887, 0.9352], ["O", 0.6717, 0.826, 0.6728], ["N", 0.9695, 0.4652, 0.9565], ["Hf", 0.8217, 0.49, 0.7051], ["O", 0.001, 0.4946, 0.6766], ["Hf", 0.3849, 0.6183, 0.818], ["Hf", 0.3178, 0.5105, 0.9316], ["Hf", 0.1452, 0.9939, 0.9331], ["N", 0.4902, 0.5181, 0.9555], ["N", 0.4949, 0.9896, 0.7808], ["O", 0.9771, 0.8785, 0.8965], ["O", 0.8257, 0.3265, 0.7277]]}, "definitions": "The barrier for holes is the channel's valence edge less the insulator's, and that for electrons is the insulator's conduction edge less the channel's. By our own rule, the glass's valence edge passes over one filled level for every 20 anions, which in oxides usually puts it 0.2 to 0.7 eV under the highest, and with nitrogen can put it further. Its conduction edge passes over up to as many empty levels that are spread over fewer than ten atoms.", "notes_on_the_results": {"known_limit": "Against 12 measured cases on GaN and SiC, ten of this method's conduction edges were within about 0.8 eV, as often high as low. MgO's was about 3 eV too low, and that of an oxide of Al and Ti 1.5 eV too high. So a change in the barrier for electrons between insulators was no better than predicting none. "}, "run_times": ["r²SCAN and HSE06 on the channel's crystal (4 atoms): 11 s on 16 vCPUs (Intel Xeon).", "melt, quench and vibrations of the glass with PET-MAD, 6 runs (104 atoms): 945 to 2,884 s each on 4 vCPUs (AMD EPYC, Intel Xeon).", "r²SCAN relaxation of the glass in the DFT code, 6 runs (104 atoms): 218 to 362 s each on 16 vCPUs (AMD EPYC, Intel Xeon).", "levels of the glass in the DFT code, once with HSE06 and twice with dielectric-dependent PBE0, 6 runs (104 atoms): 527 to 971 s each on 16 vCPUs (AMD EPYC, Intel Xeon).", "melt and quench of the insulator on the channel with PET-MAD, 10 runs (285 atoms): 756 to 2,100 s each on 16 vCPUs (AMD EPYC, Intel Xeon).", "r²SCAN relaxation of the stack in the DFT code, 10 runs (375 atoms): 430 to 848 s each on 16 vCPUs (AMD EPYC, Intel Xeon)."]}